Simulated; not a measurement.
{"material": "Im-3m V(110) on Pm-3m LaPb₃(110)", "family": "joints between two conductors", "design": {"substrate": "LaPb3", "film": "V", "fit": 1}, "method": "One abrupt interface between two stoichiometric slabs in vacuum, at 0 K, with the film strained to the substrate. Indices are on the axes of each space group's standard setting. Each crystal was relaxed beforehand in r²SCAN+rVV10 in VASP. The learned potential PET-MAD ranked its faces and endings, and with D3 chose the arrangement, and but for magnetic metals and some other magnets set the film's thinning and inner displacements and each slab's far face, which DFT holds as they are. r²SCAN+rVV10 in our DFT code (PAW, 480 eV, dipole correction) relaxed up to 6 Å on each side of the interface, and the same atoms of each slab alone, for up to three pairs of endings. The values are those of the pair with the highest work of separation less the cost of its two cuts, which is the potential's less what the bare slabs gain in DFT.", "check_against_measurements": {"summary": "The works were compared with published values for 30 pairs. The 6 pairs of solid elements, whose values rest on estimated surface energies, were 0.27 J/m² off (root mean square), but the 24 of a metal on a carbide, nitride or boride, mostly measured as liquid drops and then raised by 28% (the median by which the solid metals' calculated surface energies exceed their liquids' measured surface tensions), were 1.3 J/m² too high on average, and their differences hardly beat predicting none (1.15 against 1.26 J/m²). The work functions of 41 faces, nearly all of elements, were 0.31 eV off, and 0.11 eV too low on average. Works between other compounds, and the distance, are unchecked. About a fifth of the library was added after this comparison: most of its magnets, ordered alloys and semimetals, every crystal of over 24 atoms, and those with Pr, Nd or a noble gas.", "properties": {"work of separation": {"bar": "missed, with an error in a change of 1.18 J/m², against a bar of 0.45 and 1.44 for predicting no change", "least_change_taken_as_resolved": "1.45 J/m²"}, "contact potential": {"bar": "missed, with an error in a change of 0.41 eV, against a bar of 0.30 and 0.82 for predicting no change", "least_change_taken_as_resolved": "0.45 eV"}}}, "warnings": ["V is taken to have no magnetic order, and so has no spin here, whether or not r²SCAN would give it a moment.", "Nothing tests how far the two crystals would react in time, or whether this interface could be grown. Other faces, endings or oxygen contents can give very different values."], "caution": "Some of these results are doubtful; see the notes after them.", "substrate": {"formula": "LaPb3", "space_group": "Pm-3m", "lattice_lengths_A": [4.921, 4.921, 4.921], "face": "(110)", "cells_in_the_ending": 1, "outer_planes_before_relaxing": "Pb₂, LaPb at 1.7 Å", "on_the_relaxed_bare_face": "each element's outermost atom lies at a depth of 0.0 Å for Pb and 1.7 Å for La", "bare_work_function_eV": 3.99}, "film": {"formula": "V", "space_group": "Im-3m", "lattice_lengths_A": [2.979, 2.979, 2.979], "face": "(110)", "cells_in_the_ending": 1, "outer_planes_before_relaxing": "V, V at 2.1 Å", "note": "The lattice lengths are the unstrained crystal's, and the bare levels the strained film's.", "bare_work_function_eV": 4.98}, "fit": "11 cells of V(110) on 2 of LaPb₃(110), with [1-13] along [001], in 68.5 Å² and 98 atoms; the film is strained by −0.4% and −0.4% in the plane and +0.6% along its normal", "values": {"work_of_separation_J_per_m2": 2.3, "shortest_distance_across_A": 2.7, "contact_potential_eV": 0.98}, "standard_errors": {}, "definitions": {"work_of_separation_J_per_m2": "The energy to part the interface into two relaxed slabs, with the film still strained.", "shortest_distance_across_A": "The shortest distance between an atom of the substrate and one of the film.", "contact_potential_eV": "The film's work function less the substrate's, on the bare faces that join."}, "search": ["the learned potential PET-MAD, with D3's dispersion, relaxed 30 placings of 3 pairs of endings, and has a work of separation of 2.51 J/m² for this one", "LaPb₃ ends, before relaxing and in one cell of its face, in Pb₂, LaPb at 1.7 Å"], "other_endings": ["in the same DFT with LaPb₃ ending in LaPb, Pb₂ at 1.7 Å, which ranks 0.18 J/m² behind: contact potential +1.69 eV and work of separation 2.13 J/m², with a bare work function of 3.29 eV for LaPb₃ and V–Pb nearest across (its joined cell's furthest atom, of La, moved 0.32 Å)", "in the same DFT with LaPb₃ ending in Pb, LaPb at 1.7 Å (the cut goes through a plane of Pb₂, and leaves it partly filled, with Pb), which ranks 0.19 J/m² behind: contact potential +1.03 eV and work of separation 2.13 J/m², with a bare work function of 3.95 eV for LaPb₃ and V–Pb nearest across (its joined cell's furthest atom, of Pb, moved 1.31 Å; less sure, for a rearranged joined cell)"], "bonding": "shortest distance across 2.70 Å (V–Pb, the film's atom first); contacts within 1.17 times their covalent radii and 0.7 Å of both atoms' shortest: V–Pb 23.4 per nm² at 2.70–3.31 Å", "structure": {"cell_A": [[4.921, 0.0, 0.0], [0.0, 13.919, 0.0], [0.0, 0.0, 38.4]], "symbols": "La Pb Pb Pb La Pb Pb Pb La Pb Pb Pb La Pb Pb Pb La Pb Pb Pb La Pb Pb Pb La Pb Pb Pb La Pb Pb Pb V V V V V V V V V V V V V V V V V V V V V V V V V V V V V V V V V V V V V V V V V V V V V V V V V V V V V V V V V V V V V V V V V V", "substrate_atoms": 32, "positions_from_the_learned_potential_A": [[4.92, 0.01, 7.35], [0.01, 3.49, 6.81], [2.46, 1.9, 8.53], [2.46, 5.08, 8.54], [4.92, 3.48, 10.45], [0.01, 0.0, 10.56], [2.46, 5.22, 12.14], [2.46, 1.74, 12.14], [0.0, 0.0, 13.88], [0.0, 3.48, 13.88], [2.5, 1.71, 15.59], [2.5, 5.21, 15.51], [0.17, 3.57, 17.34], [4.91, 13.91, 18.57], [2.66, 5.33, 18.89], [2.59, 2.08, 18.92], [4.92, 6.97, 7.35], [0.01, 10.45, 6.81], [2.46, 8.86, 8.53], [2.46, 12.04, 8.54], [4.92, 10.44, 10.45], [0.01, 6.96, 10.56], [2.46, 12.18, 12.14], [2.46, 8.7, 12.14], [0.0, 6.96, 13.88], [0.0, 10.44, 13.88], [2.42, 8.71, 15.5], [2.41, 12.22, 15.59], [4.74, 10.36, 17.34], [0.0, 6.96, 17.41], [2.31, 11.84, 18.93], [2.26, 8.59, 18.89], [1.1, 6.32, 31.59], [4.68, 5.7, 29.62], [1.11, 6.33, 27.47], [4.67, 5.72, 25.35], [1.07, 6.33, 23.18], [4.68, 5.68, 21.04], [1.55, 8.85, 31.59], [0.21, 8.23, 29.62], [1.55, 8.87, 27.47], [0.22, 8.22, 25.35], [1.6, 8.85, 23.21], [0.22, 8.25, 21.04], [3.78, 7.59, 31.59], [2.44, 6.96, 29.62], [3.79, 7.6, 27.47], [2.45, 6.97, 25.34], [3.82, 7.6, 23.18], [2.44, 6.96, 21.24], [1.99, 11.39, 31.59], [0.65, 10.76, 29.62], [2.0, 11.4, 27.47], [0.68, 10.73, 25.38], [2.07, 11.39, 23.27], [0.79, 10.75, 21.17], [4.23, 10.12, 31.59], [2.89, 9.49, 29.62], [4.24, 10.13, 27.47], [2.91, 9.48, 25.37], [4.32, 10.12, 23.25], [3.07, 9.63, 21.25], [2.44, 13.92, 31.59], [1.1, 13.29, 29.62], [2.45, 0.01, 27.47], [1.11, 13.28, 25.39], [2.45, 0.01, 23.3], [1.17, 13.26, 21.24], [4.68, 12.65, 31.59], [3.34, 12.02, 29.62], [4.69, 12.66, 27.47], [3.36, 12.02, 25.39], [4.73, 12.66, 23.31], [3.6, 12.12, 21.25], [2.89, 2.53, 31.59], [1.55, 1.9, 29.62], [2.9, 2.54, 27.47], [1.54, 1.92, 25.39], [2.82, 2.54, 23.27], [1.29, 1.81, 21.23], [0.2, 1.26, 31.59], [3.79, 0.64, 29.62], [0.21, 1.27, 27.47], [3.78, 0.66, 25.39], [0.16, 1.28, 23.3], [3.73, 0.67, 21.23], [3.34, 5.06, 31.59], [2.0, 4.43, 29.62], [3.34, 5.07, 27.47], [1.98, 4.45, 25.37], [3.28, 5.08, 23.21], [1.8, 4.29, 21.24], [0.65, 3.79, 31.59], [4.23, 3.17, 29.62], [0.66, 3.8, 27.47], [4.21, 3.21, 25.37], [0.57, 3.81, 23.25], [4.1, 3.18, 21.16]], "relaxed_positions_A": [[4.92, 0.01, 7.35], [0.01, 3.49, 6.81], [2.46, 1.9, 8.53], [2.46, 5.08, 8.54], [4.92, 3.48, 10.45], [0.01, 0.0, 10.56], [2.46, 5.22, 12.14], [2.46, 1.74, 12.14], [0.0, 0.0, 13.88], [0.0, 3.48, 13.88], [2.49, 1.73, 15.58], [2.48, 5.22, 15.52], [0.09, 3.54, 17.29], [4.91, 13.92, 18.62], [2.56, 5.34, 18.91], [2.51, 2.05, 18.97], [4.92, 6.97, 7.35], [0.01, 10.45, 6.81], [2.46, 8.86, 8.53], [2.46, 12.04, 8.54], [4.92, 10.44, 10.45], [0.01, 6.96, 10.56], [2.46, 12.18, 12.14], [2.46, 8.7, 12.14], [0.0, 6.96, 13.88], [0.0, 10.44, 13.88], [2.44, 8.7, 15.52], [2.43, 12.19, 15.58], [4.82, 10.38, 17.29], [0.0, 6.96, 17.45], [2.39, 11.86, 18.97], [2.36, 8.58, 18.91], [1.09, 6.32, 31.63], [4.67, 5.7, 29.65], [1.1, 6.33, 27.51], [4.68, 5.73, 25.39], [1.07, 6.33, 23.23], [4.67, 5.67, 21.1], [1.54, 8.85, 31.63], [0.2, 8.23, 29.65], [1.55, 8.86, 27.51], [0.21, 8.21, 25.39], [1.61, 8.86, 23.26], [0.22, 8.27, 21.1], [3.78, 7.59, 31.63], [2.44, 6.96, 29.65], [3.78, 7.6, 27.51], [2.44, 6.96, 25.38], [3.82, 7.6, 23.23], [2.44, 6.96, 21.29], [1.99, 11.38, 31.63], [0.65, 10.76, 29.65], [2.0, 11.39, 27.51], [0.68, 10.71, 25.42], [2.12, 11.39, 23.33], [0.87, 10.76, 21.23], [4.22, 10.12, 31.63], [2.89, 9.49, 29.65], [4.23, 10.13, 27.51], [2.91, 9.46, 25.42], [4.34, 10.12, 23.32], [3.09, 9.63, 21.3], [2.43, 13.91, 31.63], [1.1, 13.29, 29.65], [2.44, 0.01, 27.51], [1.11, 13.27, 25.42], [2.45, 0.01, 23.34], [1.21, 13.27, 21.24], [4.67, 12.65, 31.63], [3.33, 12.02, 29.65], [4.68, 12.66, 27.51], [3.36, 11.99, 25.43], [4.77, 12.66, 23.38], [3.68, 12.1, 21.32], [2.88, 2.53, 31.63], [1.54, 1.9, 29.65], [2.89, 2.54, 27.51], [1.53, 1.94, 25.43], [2.77, 2.54, 23.33], [1.21, 1.83, 21.32], [0.2, 1.26, 31.63], [3.78, 0.63, 29.65], [0.21, 1.27, 27.51], [3.77, 0.66, 25.42], [0.12, 1.27, 23.37], [3.68, 0.66, 21.24], [3.33, 5.06, 31.63], [1.99, 4.43, 29.65], [3.34, 5.07, 27.51], [1.98, 4.47, 25.42], [3.27, 5.07, 23.26], [1.79, 4.3, 21.3], [0.65, 3.79, 31.63], [4.23, 3.16, 29.65], [0.65, 3.8, 27.51], [4.2, 3.22, 25.42], [0.55, 3.81, 23.32], [4.01, 3.18, 21.23]], "largest_force_eV_per_A": 0.028}, "notes_on_the_results": {"warnings": ["The joined cell has rearranged, moving an atom of Pb in LaPb₃ by 1.3 Å, and another search could end elsewhere."]}, "run_times": ["structure search with the learned potential PET-MAD and D3 (98 atoms): 167 s on 16 vCPUs (AMD EPYC).", "r²SCAN+rVV10 relaxation of a slab in our DFT code, 7 runs (32 to 98 atoms): 53 to 486 s each on 16 vCPUs (AMD EPYC, Intel Xeon).", "r²SCAN+rVV10 single point of a slab in our DFT code, 7 runs (32 to 98 atoms): 45 to 429 s each on 16 vCPUs (Intel Xeon)."]}